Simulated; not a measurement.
{"formula": "ThCr2B6", "space_group": "Immm", "property": "plasma frequency and Fermi velocity", "method": {"name": "r²SCAN", "program": "The DFT code and BoltzTraP2 26.3.1", "known_error": "In our tests on 28 metals, its plasma frequencies missed the measured ones by 13% in the median and were mostly too high, most of all in the magnets Fe and FeSn, at 1.7 and 2.6 times the measured."}, "notes": ["BoltzTraP2 interpolated the bands from 1031 irreducible k-points. The sums over the Fermi surface are at 300 K, without spin–orbit coupling. The plasma frequency is Drude's, unscreened. All electrons are taken to have one mean free path λ, which isn't calculated. Correlations that make electrons heavier are left out."], "values": {"plasma_frequency_eV": 3.38, "rms_fermi_velocity_1e5_m_per_s": 3.82, "resistivity_times_mean_free_path_1e-16_ohm_m2": 17.6, "lowest_plasma_frequency_eV": 2.91, "highest_plasma_frequency_eV": 3.93, "resistivity_times_mean_free_path_along_best_axis_1e-16_ohm_m2": 13.1, "resistivity_times_mean_free_path_along_worst_axis_1e-16_ohm_m2": 22.5}, "structure": {"cell": {"a": 3.107, "b": 6.553, "c": 8.341}, "sites": [["Th", "2a", 0, 0, 0], ["Cr", "4j", 0.5, 0, 0.3453], ["B", "4h", 0, 0.1404, 0.5], ["B", "8l", 0, 0.2361, 0.3035]], "relaxed_in": "r²SCAN", "starting_structure": "a measured one from the Crystallography Open Database"}, "ground_state": {"method": "r²SCAN", "program": "dft", "energy_above_hull_meV_per_atom": 0, "magnetic_order": "none"}, "notes_on_the_results": {"notes": ["The plasma frequency is 3.93 eV along a, 3.23 along b and 2.91 along c, with a root mean square of 3.38.", "The resistivity times λ is 13.1 × 10⁻¹⁶ Ω m² along a, 20.1 along b and 22.5 along c, with a harmonic mean of 17.6."]}, "run_times": {"this_property": ["r²SCAN single point with band energies (9 atoms, 640 k-points, bands at 154 k-points): 12 s on 4 vCPUs (AMD EPYC).", "r²SCAN single point with band energies, 4 runs (9 atoms, 640 k-points): from 7 s (bands at 1,031 k-points) to 10 s (bands at 476 k-points) on 16 vCPUs (AMD EPYC), summing to 33 s.", "BoltzTraP2, band interpolation and Boltzmann transport, 3 runs (9 atoms, 4 bands): from 4 s (154 irreducible k-points) to 7 s (1,031 irreducible k-points) on 4 vCPUs (Intel Xeon), summing to 15 s.", "Together these used 11 vCPU-minutes."]}}